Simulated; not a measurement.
{"formula": "KCd(OCN)3", "space_group": "Pnma", "property": "orbital make-up of the electronic states", "method": {"name": "r²SCAN, with Löwdin's projections of the states", "program": "our DFT code", "known_error": "In our tests on 61 crystals, our DFT code and VASP agreed within 0.05 eV on a centre and 1 point on a share nine times in ten, but another choice of orbitals often changes a share by 10 to 60% of itself, and typically moves a centre by 0.1 eV, or by 0.3 for an early metal's d and 0.7 for a metal's p."}, "notes": ["Our DFT code projects the states on free atoms' orbitals, made orthogonal by Löwdin's method, and our own script averages over energy, so counts and shares are approximate.", "A shell's centre is the mean energy of the middle 80% of its filled states, over all its element's atoms, and its marks are the means around their 10% and 90% points. Its count includes its share of the bonds, so a formally empty shell has one too.", "What a shell has below the lowest energy that is counted, as in the 2s bands of N, O and F, is left out, so its count can be short.", "In our tests against measurement (in arXiv:1505.05245 and arXiv:2007.11150), r²SCAN put the d states of Zn and Cd 1.6 to 3.2 eV too high.", "Energies are from the valence-band top, and states are counted down to −12 eV, or −17 for K 3p and Cd 4d. A shell may have gaps between its marks, so its centre is a mean and needn't be a level. Weight in a distant band can pull a mark far out, and the centre too.", "The shares of the highest filled and the lowest empty state are means over any states that are degenerate with them. Those within 0.3 eV can differ, since a flatter band nearby can outweigh that state.", "The remaining notes are on the crystal's structure and ground state.", "The gap in r²SCAN is typically 20 to 30% too narrow, by our tests."], "caution": "Some of these results are doubtful; see the notes after them.", "structure": {"cell": {"a": 10.065, "b": 3.68, "c": 18.256}, "sites": [["K", "4c", 0.0732, 0.25, 0.163], ["Cd", "4c", 0.1371, 0.25, 0.5442], ["C", "4c", 0.0794, 0.25, 0.3739], ["C", "4c", 0.1351, 0.25, 0.9717], ["C", "4c", 0.1491, 0.25, 0.7156], ["O", "4c", 0.0377, 0.25, 0.9346], ["O", "4c", 0.0884, 0.25, 0.7719], ["O", "4c", 0.1341, 0.25, 0.3166], ["N", "4c", 0.022, 0.25, 0.432], ["N", "4c", 0.2122, 0.25, 0.6602], ["N", "4c", 0.2323, 0.25, 0.0095]], "relaxed_in": "r²SCAN", "starting_structure": "a calculated one from the Materials Project"}, "values": {"filled_shells": {"K 3p": {"electrons_per_atom": 6.0, "centre_eV": -11.23, "lower_mark_eV": -11.4, "upper_mark_eV": -11.1}, "Cd 4d": {"electrons_per_atom": 10.0, "centre_eV": -6.3, "lower_mark_eV": -7.2, "upper_mark_eV": -4.4}, "C 2p": {"electrons_per_atom": 1.8, "centre_eV": -4.74, "lower_mark_eV": -5.8, "upper_mark_eV": -2.7}, "O 2p": {"electrons_per_atom": 4.6, "centre_eV": -4.02, "lower_mark_eV": -6.7, "upper_mark_eV": -0.4}, "N 2p": {"electrons_per_atom": 4.0, "centre_eV": -2.43, "lower_mark_eV": -6.1, "upper_mark_eV": -0.2}}, "shares_within_0.3_eV_of_the_valence_band_top_percent": {"N 2p": 54, "O 2p": 35, "C 2p": 6, "Cd 4d": 3, "the rest": 2}, "shares_within_0.3_eV_of_the_conduction_band_bottom_percent": {"C 2p": 25, "O 2p": 12, "N 2p": 2, "the rest": 61}, "shares_of_the_highest_filled_state_percent": {"N 2p": 53, "O 2p": 34, "C 2p": 6, "Cd 4d": 5, "the rest": 2}, "shares_of_the_lowest_empty_state_percent": {"N 2p": 2, "O 2p": 1, "C 2p": 1, "the rest": 97}}, "ground_state": {"method": "r²SCAN", "program": "our DFT code", "energy_above_hull_meV_per_atom": 63, "magnetic_order": "none"}, "notes_on_the_results": {"notes": ["The highest energy at which K 3p holds most of the states is −11.05 eV, and the next band begins 3.55 eV above that.", "The rest of the states lies in shells that aren't named, such as most elements' outer s, or in no orbital, as between the atoms. At the conduction-band bottom it is so large that the named shells are a poor description. Most metals' empty p shells aren't projected on, so their neighbours' counts and shares take in part of that weight."]}, "run_times": {"this_property": ["Our DFT code, r²SCAN single point with density of states (44 atoms, 63 k-points, 270-point k-mesh for the density of states): 80 s on 16 vCPUs (AMD EPYC)."]}}